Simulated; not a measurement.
{"formula": "Zr2TiPd", "space_group": "P4/mmm", "property": "plasma frequency and Fermi velocity", "method": {"name": "r²SCAN", "program": "The DFT code and BoltzTraP2 26.3.1", "known_error": "In our tests on 28 metals, its plasma frequencies missed the measured ones by 13% in the median and were mostly too high, most of all in the magnets Fe and FeSn, at 1.7 and 2.6 times the measured."}, "notes": ["BoltzTraP2 interpolated the bands from 2100 irreducible k-points. The sums over the Fermi surface are at 300 K, without spin–orbit coupling. The plasma frequency is Drude's, unscreened. All electrons are taken to have one mean free path λ, which isn't calculated. Correlations that make electrons heavier are left out.", "These are the figures of the magnetic order that is given, and can change much with that order."], "caution": "The crystal's structure or ground state is in some doubt; see the notes after the results.", "values": {"plasma_frequency_eV": 2.98, "rms_fermi_velocity_1e5_m_per_s": 2.87, "resistivity_times_mean_free_path_1e-16_ohm_m2": 17.6, "lowest_plasma_frequency_eV": 2.91, "highest_plasma_frequency_eV": 3.01, "resistivity_times_mean_free_path_along_best_axis_1e-16_ohm_m2": 16.8, "resistivity_times_mean_free_path_along_worst_axis_1e-16_ohm_m2": 19.6}, "structure": {"cell": {"a": 3.363, "c": 6.844}, "sites": [["Zr", "2g", 0, 0, 0.2555], ["Ti", "1c", 0.5, 0.5, 0], ["Pd", "1d", 0.5, 0.5, 0.5]], "relaxed_in": "r²SCAN", "starting_structure": "a calculated one from the Alexandria database"}, "ground_state": {"method": "r²SCAN", "program": "dft", "energy_above_hull_meV_per_atom": 27, "magnetic_order": "antiferromagnetic"}, "notes_on_the_results": {"notes": ["The plasma frequency is 3.01 eV in the ab plane and 2.91 along c, with a root mean square of 2.98. On their own k-mesh, these sums have 0.80 states per eV and atom at the Fermi level.", "The resistivity times λ is 16.8 × 10⁻¹⁶ Ω m² in the ab plane and 19.6 along c, with a harmonic mean of 17.6.", "The remaining notes are on the crystal's structure and ground state.", "Only some starts reach its moments, and DFT often gives such a metal moments that the real one lacks, so this one's may not be real."]}, "run_times": {"this_property": ["r²SCAN single point with band energies, 12 runs (8 atoms, 576 k-points, spin-polarised): from 12 s (bands at 60 k-points) to 32 s (bands at 320 k-points) on 16 vCPUs (AMD EPYC), summing to 5.1 min.", "BoltzTraP2, band interpolation and Boltzmann transport, 5 runs (8 atoms, 14 bands): from 3 s (60 irreducible k-points) to 36 s (2,100 irreducible k-points) on 4 vCPUs (AMD EPYC), summing to 55 s.", "Together these used 85 vCPU-minutes."]}}